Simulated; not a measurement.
{"series": "H beside an impurity on one Ga site of amorphous InGaZnO₄ (at Ga19) in a stack of amorphous Al₂O₃ on amorphous InGaZnO₄, by the impurity", "what_changes": "the impurity", "about": "These values are gathered from the members' own records, and the series may have further members that aren't given here. A pair of members is compared in the methods that have both. The methods disagree on it if two put it in opposite orders, each by more than any stated margin, and it's otherwise too close to tell if one is within that margin. Signs are counted likewise. A percentage is null where the mean size is within the margin. Agreement between methods doesn't show that they're right.", "quantities": [{"quantity": "the binding energy against the free atoms or radicals, in eV, with the Fermi level at mid-gap in amorphous InGaZnO₄", "methods_and_checks": ["Plane-wave PAW DFT, with waves that fade out about a cutoff of 510 eV and end at 561, the one k-point (¼, ¼, ¼) and 0.01 eV of Gaussian smearing. The meta-GGA r²SCAN and the screened hybrid HSE06 each relaxed all the atoms, at a fixed lattice. The learned potential PET-MAD proposed the forms. Each defect is in its lowest held charge, and a group such as OH is whole unless a note says otherwise. A layer's band edges are calculated apart, in the same functional on a k-mesh, and lined up by the potential at its inner atoms. They are the bulk material's, and lack a thin layer's confinement, though a monolayer's are those of the lone sheet. A crystal's have r²SCAN's shift from spin–orbit coupling, which nothing else has, and a glass's lie in the tails of its bands. Against 10 measured activation energies of H₂'s reaction with dangling bonds and of the H's loss, with zero-point terms, HSE06 was 0.35 eV off on average (16% of their size). That missed our marks, but beat predicting no change between like cases. The others' mean misses were: HISS 0.36 eV (17%), r²SCAN 0.39 eV (18%). At the Si and Ge of a channel, its barriers counted from H₂ in the gas were on average 0.33 eV too low (21%), and its energies to free an H atom 0.48 eV too high (18%). Some of the measured barriers count from H₂ dissolved in the oxide, which could move that first error by 0.1 eV (6%) either way. Those are all in Si, SiGe, SiC or SiO₂, and no other material's, passivant's or step's energy was checked. r²SCAN's anharmonic X–H stretches were on average 2.6% from 12 measured ones, some of them on free surfaces. That failed our check, as it did no better between like cases than predicting no change. Against 10 measured levels of dangling bonds at Si and SiC under SiO₂, HSE06 was 0.58 eV off on average (28% of the gap). That failed our check, as it did no better between like cases than predicting no change. On Si its +1/0 levels were on average 0.31 eV too low (28%), and its 0/−1 levels 0.13 eV too high (12%). On SiC those of a C adatom over a second-layer C, which may not be the measured centre, were 2.01 eV too high (62%). Against 46 measured levels of main-group defects in bulk crystals, placed in the middle of such stacks' channels, HSE06 gave a value for 43, and was 0.13 eV off on average (7% of the gap). That missed our marks, but beat predicting no change between like cases. Against 24 measured levels of transition metals placed likewise, HSE06 was 0.18 eV off on average (13% of the gap). That passed our check. Against 9 measured levels in insulators, which are less surely assigned, HSE06 gave a value for 7, and was 0.54 eV off on average (8% of the insulator's calculated gap), mostly too low. That missed our marks, but beat predicting no change between like cases. Against 36 measured valence offsets at insulators, HSE06 was 0.73 eV off on average (36% of their size), mostly too low. That missed our marks, but beat predicting no change between like cases. HSE06's isotropic hyperfine couplings were a median of 22% from 9 measured ones. That missed our marks, but beat predicting no change between like cases. For amorphous Al₂O₃ on amorphous InGaZnO₄, the HSE06 barrier for holes from amorphous InGaZnO₄ into amorphous Al₂O₃, as a mean over its interfaces, is 1.21 eV (127%) under one laboratory's measurement, and has the opposite sign, so which side's band edge is the higher is probably wrong here."], "members": [{"member": "Al", "note": "At mid-gap HSE06 has the charge 0 when bare, and +1 with the passivant.", "HSE06": 4.44, "HISS": 4.66, "r²SCAN": 4.1}, {"member": "Sn", "note": "At mid-gap HSE06 has the charge +1 when bare, and +2 with the passivant. With the passivant: In HSE06 these atoms have left their sites in the clean stack, by up to 4.1 Å: in charge +1 and 0, O65. The energies and levels of such a charge include that rearrangement.", "HSE06": 3.86, "HISS": 4.04, "r²SCAN": 3.58}, {"member": "W", "note": "At mid-gap HSE06 has the charge +3 when bare, and +4 with the passivant. Bare: In HSE06 these atoms have left their sites in the clean stack, by up to 2.0 Å: in charge +3, O238 and O243. The energies and levels of such a charge include that rearrangement. With the passivant: In HSE06 these atoms have left their sites in the clean stack, by up to 2.4 Å: in charge +4, Ga17 and O243. The energies and levels of such a charge include that rearrangement. With the passivant: In HSE06 the far atoms' potential fits the model of charge +4 poorly, so its correction is less sure.", "HSE06": 3.99, "HISS": 4.28, "r²SCAN": 3.67}], "agreement": {"margin": 0.05, "all methods": {"on_each_member's_sign": {"agree": 3, "disagree": 0}, "on_each_pair's_order": {"agree": 3, "disagree": 0}}, "HISS against HSE06": {"on_each_member's_sign": {"agree": 3, "disagree": 0}, "on_each_pair's_order": {"agree": 3, "disagree": 0}, "mean_difference": 0.23, "mean_absolute_difference_as_percent_of_the_mean_size": 5.6, "mean_absolute_difference_in_changes_between_members_as_percent_of_their_mean_size": 19.0}, "r²SCAN against HSE06": {"on_each_member's_sign": {"agree": 3, "disagree": 0}, "on_each_pair's_order": {"agree": 3, "disagree": 0}, "mean_difference": -0.313, "mean_absolute_difference_as_percent_of_the_mean_size": 7.6, "mean_absolute_difference_in_changes_between_members_as_percent_of_their_mean_size": 10.3}}}, {"quantity": "the energy that passivation takes up, in eV, with atoms exchanged with their elements and the Fermi level at mid-gap in amorphous InGaZnO₄", "methods_and_checks": ["Plane-wave PAW DFT, with waves that fade out about a cutoff of 510 eV and end at 561, the one k-point (¼, ¼, ¼) and 0.01 eV of Gaussian smearing. The meta-GGA r²SCAN and the screened hybrid HSE06 each relaxed all the atoms, at a fixed lattice. The learned potential PET-MAD proposed the forms. Each defect is in its lowest held charge, and a group such as OH is whole unless a note says otherwise. A layer's band edges are calculated apart, in the same functional on a k-mesh, and lined up by the potential at its inner atoms. They are the bulk material's, and lack a thin layer's confinement, though a monolayer's are those of the lone sheet. A crystal's have r²SCAN's shift from spin–orbit coupling, which nothing else has, and a glass's lie in the tails of its bands. Against 10 measured activation energies of H₂'s reaction with dangling bonds and of the H's loss, with zero-point terms, HSE06 was 0.35 eV off on average (16% of their size). That missed our marks, but beat predicting no change between like cases. The others' mean misses were: HISS 0.36 eV (17%), r²SCAN 0.39 eV (18%). At the Si and Ge of a channel, its barriers counted from H₂ in the gas were on average 0.33 eV too low (21%), and its energies to free an H atom 0.48 eV too high (18%). Some of the measured barriers count from H₂ dissolved in the oxide, which could move that first error by 0.1 eV (6%) either way. Those are all in Si, SiGe, SiC or SiO₂, and no other material's, passivant's or step's energy was checked. r²SCAN's anharmonic X–H stretches were on average 2.6% from 12 measured ones, some of them on free surfaces. That failed our check, as it did no better between like cases than predicting no change. Against 10 measured levels of dangling bonds at Si and SiC under SiO₂, HSE06 was 0.58 eV off on average (28% of the gap). That failed our check, as it did no better between like cases than predicting no change. On Si its +1/0 levels were on average 0.31 eV too low (28%), and its 0/−1 levels 0.13 eV too high (12%). On SiC those of a C adatom over a second-layer C, which may not be the measured centre, were 2.01 eV too high (62%). Against 46 measured levels of main-group defects in bulk crystals, placed in the middle of such stacks' channels, HSE06 gave a value for 43, and was 0.13 eV off on average (7% of the gap). That missed our marks, but beat predicting no change between like cases. Against 24 measured levels of transition metals placed likewise, HSE06 was 0.18 eV off on average (13% of the gap). That passed our check. Against 9 measured levels in insulators, which are less surely assigned, HSE06 gave a value for 7, and was 0.54 eV off on average (8% of the insulator's calculated gap), mostly too low. That missed our marks, but beat predicting no change between like cases. Against 36 measured valence offsets at insulators, HSE06 was 0.73 eV off on average (36% of their size), mostly too low. That missed our marks, but beat predicting no change between like cases. HSE06's isotropic hyperfine couplings were a median of 22% from 9 measured ones. That missed our marks, but beat predicting no change between like cases. For amorphous Al₂O₃ on amorphous InGaZnO₄, the HSE06 barrier for holes from amorphous InGaZnO₄ into amorphous Al₂O₃, as a mean over its interfaces, is 1.21 eV (127%) under one laboratory's measurement, and has the opposite sign, so which side's band edge is the higher is probably wrong here."], "members": [{"member": "Al", "note": "At mid-gap HSE06 has the charge 0 when bare, and +1 with the passivant.", "HSE06": -2.17, "HISS": -2.4, "r²SCAN": -1.77}, {"member": "Sn", "note": "At mid-gap HSE06 has the charge +1 when bare, and +2 with the passivant. With the passivant: In HSE06 these atoms have left their sites in the clean stack, by up to 4.1 Å: in charge +1 and 0, O65. The energies and levels of such a charge include that rearrangement.", "HSE06": -1.6, "HISS": -1.78}, {"member": "W", "note": "At mid-gap HSE06 has the charge +3 when bare, and +4 with the passivant. Bare: In HSE06 these atoms have left their sites in the clean stack, by up to 2.0 Å: in charge +3, O238 and O243. The energies and levels of such a charge include that rearrangement. With the passivant: In HSE06 these atoms have left their sites in the clean stack, by up to 2.4 Å: in charge +4, Ga17 and O243. The energies and levels of such a charge include that rearrangement. With the passivant: In HSE06 the far atoms' potential fits the model of charge +4 poorly, so its correction is less sure.", "HSE06": -1.72, "HISS": -2.02, "r²SCAN": -1.33}]}]}